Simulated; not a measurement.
{"formula": "TaTeSe", "space_group": "P2_1/m", "property": "plasma frequency and Fermi velocity", "method": {"name": "r²SCAN+rVV10", "program": "The DFT code and BoltzTraP2 26.3.1", "known_error": "In our tests on 28 metals, its plasma frequencies missed the measured ones by 13% in the median and were mostly too high, most of all in the magnets Fe and FeSn, at 1.7 and 2.6 times the measured."}, "notes": ["BoltzTraP2 interpolated the bands from 994 irreducible k-points. The sums over the Fermi surface are at 300 K, without spin–orbit coupling. The plasma frequency is Drude's, unscreened. All electrons are taken to have one mean free path λ, which isn't calculated. Correlations that make electrons heavier are left out."], "structure": {"cell": {"a": 6.218, "b": 3.598, "c": 6.709, "beta": 91.34}, "sites": [["Ta", "2e", 0.2332, 0.25, 0.0032], ["Te", "2e", 0.5903, 0.25, 0.2676], ["Se", "2e", 0.9085, 0.25, 0.7565]], "relaxed_in": "r²SCAN+rVV10", "starting_structure": "a calculated one from the Alexandria database"}, "values": {"plasma_frequency_eV": 3.62, "rms_fermi_velocity_1e5_m_per_s": 4.96, "resistivity_times_mean_free_path_1e-16_ohm_m2": 19.4, "lowest_plasma_frequency_eV": 2.0, "highest_plasma_frequency_eV": 4.38, "resistivity_times_mean_free_path_along_best_axis_1e-16_ohm_m2": 14.3, "resistivity_times_mean_free_path_along_worst_axis_1e-16_ohm_m2": 48.2}, "ground_state": {"method": "r²SCAN+rVV10", "program": "dft", "energy_above_hull_meV_per_atom": 47, "magnetic_order": "none"}, "notes_on_the_results": {"notes": ["The plasma frequency is 4.38 eV normal to the bc plane, 4.03 along b and 2.00 along c, with a root mean square of 3.62. On their own k-mesh, these sums have 0.51 states per eV and atom at the Fermi level.", "The resistivity times λ is 14.3 × 10⁻¹⁶ Ω m² along a, 15.7 along b and 48.2 along c, with a harmonic mean of 19.4."]}, "run_times": {"this_property": ["r²SCAN+rVV10 single point with band energies, 5 runs (6 atoms, 288 k-points): from 9 s (bands at 320 k-points) to 13 s (bands at 994 k-points) on 16 vCPUs (AMD EPYC), summing to 54 s.", "BoltzTraP2, band interpolation and Boltzmann transport, 3 runs (6 atoms, 5 bands): from 3 s (143 irreducible k-points) to 7 s (994 irreducible k-points) on 4 vCPUs (AMD EPYC), summing to 14 s.", "Together these used 15 vCPU-minutes."]}}